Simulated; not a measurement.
{"material": "Os(0001) on Sr-ended SrMoO₃(001) (cubic perovskite structure)", "family": "metal films on metallic oxides", "design": {"metal": "Os(0001)", "substrate": "SrMoO3(001):Sr"}, "interface": "Os(0001) on Sr-ended SrMoO₃(001) (cubic perovskite structure)", "metal_structure": "hcp", "model": "A clean film on a clean face, at 0 K. It is strained to a common cell with at least six of its atoms to a layer, and never to a smaller one or a multiple of that, even where the two lattices match, so it usually meets the face at many different sites. The work of adhesion is the work to part them, or twice the metal's surface energy if that is less. The contact angle follows from it by the Young–Dupré equation.", "method": "r²SCAN+rVV10 with PAW, in the DFT code. The learned potential PET-MAD searched for the face's reconstruction and the film's placing, and DFT relaxed the lowest that it found, with the ceramic's lower half held and the film's outer layers rigid. There is no dipole correction. Each material's crystal, the ceramic's surface energy and the metal's were calculated once beforehand, and aren't among this design's timed runs. The crystals are from the DFT code, and a surface energy whose method isn't given above is from the DFT code.", "check_against_measurements": {"summary": "No measurement of wetting was found for these crystals, so the values are unchecked. On insulating oxides and halides, the same method's changes were 0.73 J/m² off, against 0.84 for predicting none.", "properties": {}}, "known_limit": "There is no Hubbard U, and no spin unless the metal is a magnet, so the oxide's metal ions at the cut face may be poorly described.", "warnings": ["This face's ending names its highest atoms, or an ionic crystal's highest cation, which needn't make up its whole outer plane."], "work_of_adhesion_J_per_m2": 1.58, "work_to_part_J_per_m2": 1.58, "work_to_part_before_sides_relax_J_per_m2": 2.03, "work_to_part_by_PET_MAD_J_per_m2": 1.11, "given_back_as_sides_relax_J_per_m2": {"film": 0.01, "ceramic": 0.44}, "contact_angle_degrees": 124, "metal_surface_energy_J_per_m2": 3.64, "ceramic_surface_energy_mean_of_both_faces_J_per_m2": 1.56, "first_layer_above_highest_ceramic_atom_angstrom": 3.12, "first_layer_to_nearest_ceramic_atom": {"Os–Sr": {"least_angstrom": 3.2, "mean_angstrom": 3.51, "film_atoms": 12, "film_atoms_near_the_least": 6, "near_means_within_angstrom": 0.35}, "Os–O": {"least_angstrom": 3.32, "mean_angstrom": 3.72, "film_atoms": 12, "film_atoms_near_the_least": 5, "near_means_within_angstrom": 0.35}, "Os–Mo": {"least_angstrom": 5.21, "mean_angstrom": 5.45, "film_atoms": 12, "film_atoms_near_the_least": 9, "near_means_within_angstrom": 0.35}}, "in_the_top_angstrom_of_a_cell_of_the_bare_face": "1 O and 1 Sr", "area_angstrom2": 78.4, "film_principal_strains": [0.0258, -0.0129], "angle_as_laid_between_film_shortest_in_plane_bond_and_face_shortest_repeat_degrees": 14.0, "k_mesh": [5, 2, 1], "crystals": ["SrMoO₃ is indexed in Pm-3m, with a = 3.961 Å, as DFT relaxed it. It started from the Materials Project's entry mp-18747, which PET-MAD relaxed first."], "structure_relaxed_by_PET_MAD": {"cell_angstrom": [[3.961, 3.961, 0.0], [-7.922, 11.883, 0.0], [0.0, 0.0, 30.533]], "elements": ["Sr", "Sr", "Sr", "Sr", "Sr", "O", "O", "O", "O", "O", "Mo", "Mo", "Mo", "Mo", "Mo", "O", "O", "O", "O", "O", "O", "O", "O", "O", "O", "Sr", "Sr", "Sr", "Sr", "Sr", "O", "O", "O", "O", "O", "Mo", "Mo", "Mo", "Mo", "Mo", "O", "O", "O", "O", "O", "O", "O", "O", "O", "O", "Sr", "Sr", "Sr", "Sr", "Sr", "O", "O", "O", "O", "O", "Mo", "Mo", "Mo", "Mo", "Mo", "O", "O", "O", "O", "O", "O", "O", "O", "O", "O", "Os", "Os", "Os", "Os", "Os", "Os", "Os", "Os", "Os", "Os", "Os", "Os", "Os", "Os", "Os", "Os", "Os", "Os", "Os", "Os", "Os", "Os", "Os", "Os", "Os", "Os", "Os", "Os", "Os", "Os", "Os", "Os", "Os", "Os", "Os", "Os", "Os", "Os", "Os", "Os", "Os", "Os", "Os", "Os", "Os", "Os", "Os", "Os"], "positions_angstrom": [[-2.011, 5.9, 15.502], [-1.948, 9.91, 15.486], [-5.909, 9.77, 15.494], [-6.034, 13.871, 15.488], [1.998, 5.975, 15.489], [-4.114, 7.861, 15.275], [-3.752, 11.817, 15.296], [3.888, 4.185, 15.295], [-0.058, 3.81, 15.275], [0.122, 8.041, 15.312], [-3.958, 7.915, 13.389], [-3.952, 11.88, 13.429], [-3.962, 15.853, 13.431], [-0.003, 3.962, 13.392], [0.004, 7.923, 13.425], [-1.977, 7.915, 13.468], [-1.974, 11.901, 13.233], [-5.933, 11.879, 13.469], [1.977, 3.97, 13.362], [-1.979, 3.958, 13.306], [-0.002, 9.9, 13.306], [-3.947, 9.895, 13.359], [-3.965, 13.872, 13.47], [0.018, 1.985, 13.228], [-0.0, 5.942, 13.466], [-1.983, 5.937, 11.398], [-1.985, 9.902, 11.402], [-5.948, 9.907, 11.408], [1.983, 1.976, 11.407], [1.98, 5.937, 11.404], [-3.902, 7.933, 11.4], [-4.013, 11.907, 11.419], [0.023, -0.053, 11.421], [0.012, 4.021, 11.401], [-0.036, 7.886, 11.418], [-3.961, 7.922, 9.437], [-3.961, 11.883, 9.437], [0.0, 0.0, 9.437], [-0.0, 3.961, 9.437], [-0.0, 7.922, 9.437], [-1.98, 7.922, 9.437], [-1.98, 11.883, 9.437], [-5.941, 11.883, 9.437], [1.98, 3.961, 9.437], [-1.98, 3.961, 9.437], [-3.961, 5.941, 9.437], [-3.961, 9.902, 9.437], [-3.961, 13.863, 9.437], [-0.0, 1.98, 9.437], [0.0, 5.941, 9.437], [-1.98, 5.941, 7.331], [-1.98, 9.902, 7.331], [-5.941, 9.902, 7.331], [-5.941, 13.863, 7.331], [1.981, 5.941, 7.331], [-3.96, 7.921, 7.475], [-3.96, 11.882, 7.475], [-7.921, 11.882, 7.475], [0.001, 3.96, 7.475], [0.001, 7.921, 7.475], [-3.96, 7.922, 5.55], [-3.96, 11.883, 5.55], [-7.921, 11.883, 5.55], [0.0, 3.961, 5.55], [0.0, 7.922, 5.55], [-1.98, 7.921, 5.5], [-1.98, 11.882, 5.5], [-5.941, 11.882, 5.5], [1.981, 3.96, 5.5], [-1.98, 3.96, 5.5], [0.0, 9.902, 5.501], [-3.961, 9.902, 5.501], [-3.961, 13.863, 5.501], [0.0, 1.98, 5.501], [0.0, 5.941, 5.501], [1.01, 15.425, 18.583], [-0.941, 13.467, 18.606], [1.651, 12.756, 18.596], [-0.303, 10.813, 18.584], [2.338, 10.153, 18.62], [4.949, 9.474, 18.6], [0.345, 8.16, 18.574], [2.987, 7.508, 18.584], [5.644, 6.864, 18.604], [3.655, 4.871, 18.59], [-1.649, 16.068, 18.594], [-3.62, 14.102, 18.589], [-0.509, 14.975, 20.7], [-2.496, 12.989, 20.688], [0.145, 12.323, 20.708], [2.124, 14.314, 20.675], [0.792, 9.68, 20.683], [3.444, 9.02, 20.71], [2.798, 11.678, 20.702], [1.468, 7.055, 20.674], [4.102, 6.383, 20.687], [6.094, 8.376, 20.701], [-3.157, 15.626, 20.692], [-1.176, 17.609, 20.694], [1.019, 15.416, 22.877], [-0.962, 13.435, 22.877], [1.679, 12.775, 22.877], [-0.302, 10.795, 22.877], [2.339, 10.134, 22.877], [4.98, 9.474, 22.877], [0.359, 8.154, 22.877], [2.999, 7.494, 22.877], [5.64, 6.834, 22.877], [3.659, 4.853, 22.877], [-1.622, 16.076, 22.877], [-3.602, 14.095, 22.877], [-0.522, 14.976, 25.033], [-2.502, 12.995, 25.033], [0.138, 12.335, 25.033], [2.119, 14.315, 25.033], [0.799, 9.694, 25.033], [3.439, 9.034, 25.033], [2.779, 11.675, 25.033], [1.459, 7.054, 25.033], [4.1, 6.394, 25.033], [6.08, 8.374, 25.033], [-3.162, 15.636, 25.033], [-1.182, 17.616, 25.033]]}, "structure_relaxed_by_DFT": {"cell_angstrom": [[3.961, 3.961, 0.0], [-7.922, 11.883, 0.0], [0.0, 0.0, 30.533]], "elements": ["Sr", "Sr", "Sr", "Sr", "Sr", "O", "O", "O", "O", "O", "Mo", "Mo", "Mo", "Mo", "Mo", "O", "O", "O", "O", "O", "O", "O", "O", "O", "O", "Sr", "Sr", "Sr", "Sr", "Sr", "O", "O", "O", "O", "O", "Mo", "Mo", "Mo", "Mo", "Mo", "O", "O", "O", "O", "O", "O", "O", "O", "O", "O", "Sr", "Sr", "Sr", "Sr", "Sr", "O", "O", "O", "O", "O", "Mo", "Mo", "Mo", "Mo", "Mo", "O", "O", "O", "O", "O", "O", "O", "O", "O", "O", "Os", "Os", "Os", "Os", "Os", "Os", "Os", "Os", "Os", "Os", "Os", "Os", "Os", "Os", "Os", "Os", "Os", "Os", "Os", "Os", "Os", "Os", "Os", "Os", "Os", "Os", "Os", "Os", "Os", "Os", "Os", "Os", "Os", "Os", "Os", "Os", "Os", "Os", "Os", "Os", "Os", "Os", "Os", "Os", "Os", "Os", "Os", "Os"], "positions_angstrom": [[-2.023, 5.902, 15.46], [-1.944, 9.891, 15.484], [-5.922, 9.798, 15.48], [-6.046, 13.881, 15.478], [1.97, 5.977, 15.483], [-4.138, 7.808, 15.249], [-3.732, 11.826, 15.28], [3.9, 4.196, 15.278], [-0.109, 3.779, 15.248], [0.147, 8.061, 15.278], [-3.963, 7.914, 13.378], [-3.96, 11.874, 13.42], [-3.969, 15.845, 13.419], [-0.007, 3.957, 13.377], [-0.004, 7.916, 13.397], [-1.984, 7.903, 13.447], [-1.984, 11.914, 13.196], [-5.934, 11.84, 13.446], [1.967, 3.984, 13.357], [-1.984, 3.947, 13.247], [-0.012, 9.897, 13.249], [-3.937, 9.888, 13.36], [-4.002, 13.871, 13.444], [0.032, 1.976, 13.192], [-0.019, 5.936, 13.443], [-1.985, 5.936, 11.402], [-1.985, 9.908, 11.412], [-5.946, 9.908, 11.413], [1.987, 1.976, 11.412], [1.986, 5.936, 11.412], [-3.907, 7.944, 11.381], [-4.018, 11.898, 11.398], [0.016, -0.058, 11.398], [0.022, 4.015, 11.38], [-0.046, 7.877, 11.39], [-3.961, 7.922, 9.437], [-3.961, 11.883, 9.437], [0.0, 0.0, 9.437], [0.0, 3.961, 9.437], [0.0, 7.922, 9.437], [-1.98, 7.922, 9.437], [-1.98, 11.883, 9.437], [-5.941, 11.883, 9.437], [1.98, 3.961, 9.437], [-1.98, 3.961, 9.437], [-3.961, 5.941, 9.437], [-3.961, 9.902, 9.437], [-3.961, 13.863, 9.437], [0.0, 1.98, 9.437], [0.0, 5.941, 9.437], [-1.98, 5.941, 7.331], [-1.98, 9.902, 7.331], [-5.941, 9.902, 7.331], [-5.941, 13.863, 7.331], [1.981, 5.941, 7.331], [-3.96, 7.921, 7.475], [-3.96, 11.882, 7.475], [-7.921, 11.882, 7.475], [0.001, 3.96, 7.475], [0.001, 7.921, 7.475], [-3.96, 7.922, 5.55], [-3.96, 11.883, 5.55], [-7.921, 11.883, 5.55], [0.0, 3.961, 5.55], [0.0, 7.922, 5.55], [-1.98, 7.921, 5.5], [-1.98, 11.882, 5.5], [-5.941, 11.882, 5.5], [1.981, 3.96, 5.5], [-1.98, 3.96, 5.5], [0.0, 9.902, 5.501], [-3.961, 9.902, 5.501], [-3.961, 13.863, 5.501], [0.0, 1.98, 5.501], [0.0, 5.941, 5.501], [1.014, 15.422, 18.602], [-0.95, 13.458, 18.616], [1.661, 12.769, 18.61], [-0.289, 10.817, 18.599], [2.352, 10.158, 18.62], [4.959, 9.465, 18.611], [0.351, 8.156, 18.588], [3.013, 7.519, 18.599], [5.654, 6.858, 18.618], [3.653, 4.857, 18.602], [-1.627, 16.083, 18.605], [-3.608, 14.102, 18.604], [-0.514, 14.978, 20.702], [-2.494, 12.998, 20.695], [0.149, 12.335, 20.708], [2.128, 14.319, 20.685], [0.803, 9.694, 20.688], [3.448, 9.032, 20.711], [2.792, 11.68, 20.704], [1.47, 7.058, 20.682], [4.106, 6.393, 20.692], [6.091, 8.378, 20.704], [-3.151, 15.636, 20.696], [-1.172, 17.616, 20.701], [1.019, 15.425, 22.834], [-0.962, 13.444, 22.834], [1.679, 12.784, 22.834], [-0.302, 10.804, 22.834], [2.339, 10.143, 22.834], [4.98, 9.483, 22.834], [0.358, 8.163, 22.834], [2.999, 7.503, 22.834], [5.64, 6.842, 22.834], [3.659, 4.862, 22.834], [-1.622, 16.085, 22.834], [-3.602, 14.104, 22.834], [-0.522, 14.984, 24.99], [-2.502, 13.004, 24.99], [0.138, 12.344, 24.99], [2.119, 14.324, 24.99], [0.799, 9.703, 24.99], [3.439, 9.043, 24.99], [2.779, 11.684, 24.99], [1.459, 7.063, 24.99], [4.099, 6.402, 24.99], [6.08, 8.383, 24.99], [-3.162, 15.645, 24.99], [-1.182, 17.625, 24.99]]}, "run_times": ["search of a film's placings with PET-MAD (123 atoms): 131 s on 16 vCPUs (AMD EPYC).", "r²SCAN+rVV10 relaxation of a slab, 5 runs (48 to 123 atoms): 69 to 1,051 s each on 16 vCPUs (AMD EPYC, Intel Xeon).", "r²SCAN+rVV10 relaxation of a joined cell (123 atoms): 229 s on 16 vCPUs (AMD EPYC).", "r²SCAN+rVV10 relaxation of a bare slab, 2 runs (75 atoms): 85 to 835 s each on 16 vCPUs (AMD EPYC).", "r²SCAN+rVV10 relaxation of a bare film in the DFT code, 2 runs (48 atoms): 163 to 198 s each on 16 vCPUs (AMD EPYC)."]}